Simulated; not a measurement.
{"formula": "Li4GeO4", "space_group": "Cmcm", "property": "point defect", "of": {"defect": "Ge on Li's site", "site": ["Li", "8e", 0.1612, 0, 0]}, "method": {"name": "HSE06 supercell at one k-point, with the atoms held where r²SCAN left them after a search in PBEsol, and corrected for its size", "program": "VASP 6.6.1, with our DFT code for the band gap and the permittivities, and pydefect 0.10.1 for the correction"}, "notes": ["Only the nearest neighbours are listed, so longer bonds may be left out.", "The remaining notes are on the crystal's structure and ground state.", "The gap in r²SCAN is typically 20 to 30% too narrow, by our tests."], "caution": "Some of these results are doubtful; see the notes after them.", "values": {"host_band_gap_eV": 6.19, "stable_charges": [3, 1, 0, -1], "further_charges_may_be_stable": true, "transition_levels": [{"charges": "+3/+1", "above_valence_band_eV": 2.54, "below_conduction_band_eV": 3.65}, {"charges": "+1/0", "above_valence_band_eV": 4.99, "below_conduction_band_eV": 1.2}, {"charges": "0/-1", "above_valence_band_eV": 5.19, "below_conduction_band_eV": 1.0}]}, "structure": {"cell": {"a": 7.754, "b": 7.307, "c": 6.038}, "sites": [["Li", "8e", 0.1612, 0, 0], ["Li", "8g", 0.1474, 0.2721, 0.25], ["Ge", "4c", 0, 0.6601, 0.25], ["O", "8f", 0, 0.2042, 0.5067], ["O", "8g", 0.1951, 0.5366, 0.25]], "relaxed_in": "r²SCAN", "starting_structure": "a measured one from the Crystallography Open Database"}, "ground_state": {"method": "r²SCAN", "program": "our DFT code", "energy_above_hull_meV_per_atom": 0, "magnetic_order": "none"}, "notes_on_the_results": {"notes": ["Charges from +3 to −1 were calculated, in a supercell of 72 atoms whose images lie 9.5 Å apart. There, at one mean-value k-point, away from Γ, VASP relaxed 20 defect structures with PBEsol, and then, with r²SCAN, the best at each charge that the defect held. A relaxation stops, often at its first step in the second functional, once it is predicted to gain under 4 meV more in the first or 8 meV in the second, and that gain is counted. One that runs out of steps may have up to 50 meV left. The size correction (after Kumagai and Oba) uses a static permittivity of 6.5 to 7.4 by axis. Of two sites it is on the one that is lowest at a charge of +3, by 0.44 eV in PBEsol. Its other charges were started only there, and on another site its levels may differ.", "VASP then ran HSE06 on five of the defect's structures and on the perfect cell, with the atoms held. Those are the states that were stable in r²SCAN or might become so, and the hybrid hasn't tested any other charge. The valence-band top is the perfect cell's highest level, moved by r²SCAN's step from its k-point to the true top, and the gap of 6.2 eV is HSE06's by our DFT code.", "As the Fermi level rises through the gap, the defect's charge seems to go from +3 to +1, then 0, then −1. (+3/+1) lies 2.54 eV above the valence-band top and 3.65 eV below the conduction-band bottom. It takes more than one electron at once (negative U), and there the charge +2 lies 0.22 eV higher. (+1/0) lies 4.99 eV above the valence-band top and 1.20 eV below the conduction-band bottom. (0/−1) lies 5.19 eV above the valence-band top and 1.00 eV below the conduction-band bottom.", "Counting from the valence-band top, the study from r²SCAN's energies, in the same gap, has (+3/+1) at 2.46 eV; (+1/0) at 4.92 eV; (0/−1) at 5.12 eV.", "At a charge of +3, it has 4 O at 1.79 Å, where Li had 4 O at 1.90 to 1.95 Å. At a charge of +1, it has 3 O at 1.90 to 1.95 Å, where Li had 4 O at 1.90 to 1.95 Å (of which 1 O is now 2.58 Å away), and lies 0.3 Å off the site, and one O atom has moved 0.7 Å away from the defect's site. At a charge of 0, with one unpaired electron and 56% of the atoms' spin on one Ge, it has 2 O at 1.94 to 1.98 Å, where Li had 4 O at 1.90 to 1.95 Å (of which 2 O are now 2.58 to 2.71 Å away), and lies 0.4 Å off the site. At a charge of −1, it has 3 O at 1.75 to 2.01 Å, where Li had 4 O at 1.90 to 1.95 Å (of which 1 O is now 2.47 Å away), and lies 0.7 Å off the site, and one O atom has moved 0.9 Å towards the defect's site.", "The study in r²SCAN has these doubts, which the hybrid hasn't tested. A separate search, for the crystal's doping limits, found this defect lower, with a formation energy at the valence-band top of −0.58 eV at a charge of +1, though perhaps on another site. So a stable charge or a level may be missing or wrong here.", "The charge 0 is stable by only 0.10 eV, which is within this method's error, so it may not be stable at all. HSE06 often makes so wide a gap too narrow, by a few tenths of an eV or, in the widest, by over 2 eV, so levels may lie further from one edge or both than is given, and one just inside the true gap may be missed.", "The remaining notes are on the crystal's structure and ground state.", "Learned potentials relaxed some other structures of this formula and put them higher, and DFT didn't calculate them, so one may still be lower."], "on_the_method": {"known_error": "This sort of defect wasn't checked systematically, but donors' levels deeper than 0.1 eV were 0.3 eV from measured ones on average, and anion vacancies' 0.5 eV."}}, "run_times": {"this_property": ["Our DFT code, r²SCAN single point (18 atoms, 60 k-points): 8 s on 4 vCPUs (Intel Xeon 6975P-C).", "Our DFT code, HSE06 single point (18 atoms, 32 k-points): 9 s on 16 vCPUs (AMD EPYC 9R45).", "Our DFT code, r²SCAN single point with band energies (18 atoms, 108 k-points, bands at 4 k-points): 9 s on 4 vCPUs (Intel Xeon 6975P-C).", "Our DFT code, r²SCAN DFPT Γ-point phonons, permittivity and Born charges with their ground state (18 atoms, 60 k-points, further k-points of its own for the field's response): 24 s on 16 vCPUs (AMD EPYC).", "pydefect, finite-size charge corrections, 25 runs: 2 to 4 s each on 4 vCPUs, summing to 67 s.", "Its runs, timed or not, include those on the perfect crystal, and the semilocal search for the defect's structures."]}}